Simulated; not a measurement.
{"material": "amorphous La₂Si₂O₇", "defect": "F in place of O", "method": "These results are calculated by density functional theory, in the hybrid HSE06 unless a key names another functional. The film is modelled by 6 periodic cells, with no surface, which were chosen from 8 for a low energy, a wide gap and few dangling bonds. First the learned potential PET-MAD-S 1.6 quenched them from the melt at about 70 K/ps, with springs to keep hot anions from pairing. r²SCAN then aged each by keeping whichever of over 100 local disturbances lowered it, and r²SCAN+rVV10 relaxed it to zero stress. Plain r²SCAN then relaxed its atoms once more. Each site is a random O atom of a cell. The film only relaxes about the defect, and isn't melted or annealed with it, so an impurity that was there during growth may be bonded otherwise. Our plane-wave PAW DFT code relaxed each charge at fixed volume and spin, first in r²SCAN (500 eV) from distorted starts and from the neighbouring charges' structures, and then in HSE06 (450 eV) from the best of those, at Γ. Spin–orbit coupling and zero-point motion are left out. Charged cells have Kumagai and Oba's correction, and vertical levels that of Gake et al., both in our own code, with the film's dielectric constants from perturbation theory in r²SCAN, at Γ in one to three of its cells.", "known_error": "In our tests, mostly on vacancies, H and main-group guests in oxides and nitrides, a site's thermodynamic level in HSE06 moved by 0.05 eV in VASP at the same structures (root mean square), by 0.2 in a cell four times as large, and by 0.2 with 60% more starts, which moved a mean of six sites by 0.1. Most hardly moved, and a few by 1 eV or more. Those starts moved HSE06's vertical levels by 0.4 eV, and formation energies in both HSE06 and r²SCAN by 0.2, apart from two sites in Si₃N₄. Where we compared them, HSE06's gaps of such cells lay from about 1.5 eV under measured ones (SiO₂ and AlN) to about 1 over (Nb₂O₅), so whether a level near an edge is in a real film's gap isn't settled.", "check_against_measurements": "In HSE06, eleven vertical levels in amorphous oxides were 0.9 eV from measured absorption, photoemission and detrapping energies (root mean square), which misses our bar of 0.6, though an absorption also has the attraction that these leave out. The error in a change was 1.2 eV, against 2.1 for predicting none. HSE06's thermodynamic levels in two silicate glasses failed against redox potentials in melts: under 80% of pairs were in order, and changes were worse than predicting none. A melt compensates each charge and these cells don't, and the errors follow the defect's charge, by about 1 eV for each unit.", "definitions": "A level is the Fermi level at which two relaxed charges are equal in energy, whatever barrier lies between them. A vertical level keeps the atoms of its first charge, and has no attraction between electron and hole. Each method's edges are its own highest filled and lowest empty levels of the same cell with nothing added. They can be tail states, and they and the film's own traps can lie on the miscoordinated atoms that a fast quench leaves. U is the level at which a charge gains an electron less that at which it loses one. It is given only at sites where every carrier is on or beside the defect, so its mean needn't be the difference of the mean levels. A carrier counts as spread if under about half of it lies in a sphere of 15 atoms' volume. So small a cell can't hold a shallow, hydrogen-like state. A state with no unpaired electron is spin-restricted. Each method has its own state of each charge, which is the lowest that it found, except that one with a spread carrier has to be 0.7 eV lower to count, and one with a carrier trapped elsewhere 0.5 eV. Charges that weren't tried can be lower, as the film itself can trap further carriers. A bond is any contact within 0.45 Å of the covalent radii's sum that no third atom bridges at over 80°. Formation energies have the Fermi level at the method's own valence edge, and exchange atoms with F₂ molecules and O₂ molecules. They leave out what the glass itself gained, where undoing the defect shows a gain. An atom's spin or share is that in its Voronoi cell.", "charges_tried": ["+1", "0", "−1"], "site": "6 of 6", "place_angstrom": [9.03, 7.57, 9.39], "bonds_of_the_O_that_was_there_in_r2scan": "Si at 1.65, La at 2.56, La at 2.60, La at 2.63 Å", "the_host_cells_atoms_by_number_of_bonds_in_r2scan": {"La": {"6": 3, "7": 9, "8": 8}, "O": {"2": 5, "3": 45, "4": 20}, "Si": {"4": 20}}, "structure_before_relaxing_made_from_the_r2scan_host": {"lattice_angstrom": [[11.977, -0.311, 0.285], [-0.309, 11.547, -0.32], [0.277, -0.315, 11.584]], "positions_angstrom": {"La1": [6.48, 7.74, 9.42], "La2": [6.66, 2.02, 5.07], "La3": [6.73, 9.96, 1.28], "La4": [5.47, 8.17, 4.59], "La5": [9.79, 0.38, -0.18], "La6": [0.75, 9.2, 0.28], "La7": [9.28, 1.43, 8.03], "La8": [9.36, 7.27, 3.29], "La9": [0.95, -0.21, 9.03], "La10": [10.35, 4.17, 1.32], "La11": [0.18, 10.12, 3.99], "La12": [3.38, 5.8, 7.99], "La13": [4.55, 1.27, 8.06], "La14": [1.19, 6.81, 2.99], "La15": [9.71, 8.81, 7.21], "La16": [10.14, 1.26, 3.69], "La17": [2.3, 3.26, 2.92], "La18": [10.43, 4.46, 5.61], "La19": [10.85, 5.68, 9.47], "La20": [4.13, 1.22, 0.53], "O21": [10.9, 0.72, 9.35], "O22": [4.3, 6.11, 5.93], "O23": [7.11, 6.42, 4.7], "O24": [6.88, 0.84, 7.22], "O25": [5.88, 3.31, 6.88], "O26": [1.76, 9.28, 9.64], "O27": [8.2, 0.31, 10.0], "O28": [4.76, 9.42, 2.6], "O29": [12.27, -0.19, 2.82], "O30": [6.24, 9.87, 10.7], "O31": [9.47, 3.77, 10.65], "O32": [1.03, 2.46, 6.84], "O33": [11.06, 7.54, 11.03], "O34": [10.6, 5.21, 3.43], "O35": [10.61, 9.65, 9.42], "O36": [6.36, 10.16, 8.28], "O37": [7.37, 7.7, 7.06], "O38": [9.0, 10.79, 2.36], "O39": [4.6, 4.47, 3.8], "O40": [3.07, 10.6, 7.9], "O41": [2.05, 1.42, 4.75], "O42": [12.03, 2.73, 4.66], "O43": [4.12, 8.09, 8.87], "O44": [1.0, 4.77, 1.53], "O45": [1.9, 1.77, 1.2], "O46": [6.54, 0.85, 1.4], "O47": [1.96, 8.95, 2.43], "O48": [4.11, 1.54, 3.18], "O49": [1.06, 5.03, 7.97], "O50": [8.48, 10.72, 6.93], "O51": [2.17, 5.01, 4.57], "O52": [11.52, 7.1, 7.72], "O53": [6.55, 3.22, 2.64], "O54": [7.26, 5.24, 10.86], "O55": [7.47, 9.0, 3.43], "O56": [11.27, 1.8, 1.48], "O57": [9.02, 2.71, 5.3], "O58": [3.42, 3.42, 8.47], "O59": [4.2, 3.59, 1.38], "O60": [4.5, 0.99, 5.71], "O61": [8.79, 9.69, -0.13], "O62": [8.8, 2.25, 1.72], "O63": [9.44, 6.7, 5.76], "O64": [5.59, 0.6, 10.04], "O65": [7.43, 3.43, 8.99], "O66": [1.95, 6.67, 11.94], "O67": [12.51, -0.58, 11.76], "O68": [2.17, 8.09, 7.31], "O69": [0.2, 9.83, 6.65], "O70": [2.98, 1.52, 10.12], "O71": [0.68, 7.87, 5.06], "O72": [5.75, 5.52, 8.5], "O73": [10.85, 3.44, 7.93], "O74": [9.69, 9.52, 4.64], "O75": [3.6, 6.93, 3.56], "O76": [2.86, 10.77, 3.8], "O77": [0.92, 2.81, 9.33], "O78": [5.92, 5.64, 1.75], "O79": [5.99, 10.03, 5.71], "O80": [2.6, 4.29, 10.76], "O81": [3.07, 10.71, 0.98], "O82": [12.04, 4.78, 11.23], "O83": [7.89, 5.05, 6.98], "O84": [8.52, 6.01, 1.39], "O85": [11.41, 8.09, 2.69], "O86": [8.15, 0.09, 4.7], "O87": [11.52, 0.4, 5.7], "O88": [6.63, 7.78, 0.38], "O89": [7.19, 2.75, 11.6], "Si90": [0.62, 1.9, 5.38], "Si91": [2.9, 9.1, 8.48], "Si92": [7.22, 2.29, 1.43], "Si93": [6.64, 4.35, 7.83], "Si94": [7.87, 3.77, 10.53], "Si95": [0.68, 8.25, 6.63], "Si96": [6.78, -0.47, 9.98], "Si97": [7.84, 6.48, 6.12], "Si98": [3.25, 9.93, 2.38], "Si99": [8.46, 10.24, 3.81], "Si100": [5.3, 4.27, 2.32], "Si101": [7.05, 6.28, 0.76], "Si102": [0.5, 1.01, 1.19], "Si103": [1.53, 5.15, 11.66], "Si104": [9.93, 8.52, 10.4], "Si105": [0.46, 3.54, 7.94], "Si106": [3.66, 5.65, 4.53], "Si107": [6.85, 10.77, 6.81], "Si108": [3.55, 0.76, 4.46], "Si109": [2.51, 3.01, 9.75], "F110": [9.03, 7.57, 9.39]}}, "gap_in_hse06_ev": 5.77, "gap_in_r2scan_ev": 4.46, "levels": [{"charges": "+1/0", "above_valence_edge_in_hse06_ev": 4.82, "below_conduction_edge_in_hse06_ev": 0.95, "above_valence_edge_in_r2scan_ev": 4.26, "notes_on_hse06": ["Here a carrier lies mainly on the film's atoms beyond the defect's first neighbours at charge 0, in a trap that the film has anyway or that the defect made."]}, {"charges": "0/−1", "above_valence_edge_in_hse06_ev": 4.16, "below_conduction_edge_in_hse06_ev": 1.61, "above_valence_edge_in_r2scan_ev": 2.96, "notes_on_hse06": ["Here a carrier lies mainly on the film's atoms beyond the defect's first neighbours at charge 0 and −1, in a trap that the film has anyway or that the defect made."]}, {"charges": "+1/−1", "above_valence_edge_in_hse06_ev": 4.49, "below_conduction_edge_in_hse06_ev": 1.28, "above_valence_edge_in_r2scan_ev": 3.61, "notes_on_hse06": ["Here a carrier lies mainly on the film's atoms beyond the defect's first neighbours at charge −1, in a trap that the film has anyway or that the defect made."]}], "states_in_hse06": [{"charge": "+1", "unpaired_electrons": 0, "lowest_of_the_charges_tried_at_fermi_levels": "below 4.49 eV", "formation_energy_in_hse06_ev": -3.16, "formation_energy_in_r2scan_ev": -2.27, "correction_included_in_hse06_ev": 0.13, "bonds_of_the_added_F": "Si at 1.70, La at 2.74, La at 2.74, La at 2.94 Å", "other_minima": [{"uncorrected_energy_over_this_in_hse06_ev": 0.24, "unpaired_electrons": 0}], "unpaired_electrons_tried_in_either_method": [0], "starts": {"HSE06": 3, "r²SCAN": 9}, "largest_force_ev_per_angstrom": 0.035, "relaxed_positions_of_atoms_that_moved_over_0.15_angstrom": {"La1": [6.33, 7.79, 9.45], "La15": [9.76, 8.88, 7.09], "La19": [11.01, 5.6, 9.47], "O23": [7.07, 6.57, 4.85], "O37": [7.58, 7.67, 7.32], "O79": [6.09, 9.92, 5.77], "F110": [9.05, 7.51, 9.6]}}, {"charge": "0", "unpaired_electrons": 1, "carriers": "some trapped elsewhere in the film", "formation_energy_in_hse06_ev": 1.65, "formation_energy_in_r2scan_ev": 1.98, "bonds_of_the_added_F": "Si at 1.70, La at 2.73, La at 2.77, La at 2.94 Å", "atoms_with_most_spin": [{"atom": "La16", "spin": 0.28, "from_the_added_atom_angstrom": 7.4, "bonds": "O at 2.44, O at 2.55, O at 2.57, O at 2.57, O at 2.60, O at 2.61, O at 2.68, O at 2.72 Å"}, {"atom": "La10", "spin": 0.18, "from_the_added_atom_angstrom": 5.3, "bonds": "O at 2.37, O at 2.43, O at 2.52, O at 2.53, O at 2.63, O at 2.66, O at 2.74 Å"}, {"atom": "La18", "spin": 0.17, "from_the_added_atom_angstrom": 5.3, "bonds": "O at 2.29, O at 2.34, O at 2.49, O at 2.52, O at 2.65, O at 2.96 Å"}], "other_minima": [{"uncorrected_energy_over_this_in_hse06_ev": 0.52, "unpaired_electrons": 1, "carriers": "on or beside the defect"}], "unpaired_electrons_tried_in_either_method": [1], "starts": {"HSE06": 2, "r²SCAN": 15}, "largest_force_ev_per_angstrom": 0.004, "relaxed_positions_of_atoms_that_moved_over_0.15_angstrom": {"La15": [9.77, 8.88, 7.07], "La18": [10.34, 4.36, 5.47], "La19": [11.01, 5.57, 9.49], "O23": [7.09, 6.57, 4.83], "O34": [10.73, 5.43, 3.42], "O37": [7.59, 7.67, 7.31], "O57": [8.98, 2.53, 5.61], "O62": [8.78, 2.17, 1.6], "O79": [6.05, 9.91, 5.78], "F110": [9.05, 7.52, 9.58]}}, {"charge": "−1", "unpaired_electrons": 0, "carriers": "some trapped elsewhere in the film", "lowest_of_the_charges_tried_at_fermi_levels": "above 4.49 eV", "formation_energy_in_hse06_ev": 5.81, "formation_energy_in_r2scan_ev": 4.94, "correction_included_in_hse06_ev": 0.17, "bonds_of_the_added_F": "La at 2.25, La at 2.72 Å", "shortest_new_or_shortened_unbridged_contacts_between_the_films_cations": ["La1–Si104 at 3.40 Å"], "trapped_pairs": [{"what": "a pair of electrons", "mainly_on": [{"atom": "Si104", "share": 0.44, "from_the_added_atom_angstrom": 3.2, "bonds": "O at 1.65, O at 1.68, O at 1.68, La at 3.40 Å"}]}], "other_minima": [{"uncorrected_energy_over_this_in_hse06_ev": 1.13, "unpaired_electrons": 0}], "unpaired_electrons_tried_in_either_method": [0, 2], "starts": {"HSE06": 4, "r²SCAN": 30}, "largest_force_ev_per_angstrom": 0.025, "relaxed_positions_of_atoms_that_moved_over_0.15_angstrom": {"La1": [6.63, 7.63, 9.44], "La5": [9.85, 0.52, -0.28], "La6": [0.58, 9.22, 0.24], "O23": [7.11, 6.57, 4.71], "O33": [10.9, 7.62, 10.96], "O37": [7.49, 7.64, 7.17], "O54": [7.15, 5.15, 10.97], "O61": [8.89, 9.93, -0.08], "O83": [7.74, 4.94, 6.75], "Si104": [9.75, 8.65, 10.3], "F110": [8.7, 5.92, 8.99]}}]}